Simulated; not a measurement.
{"formula": "Al4Sb3As", "space_group": "P-43m", "property": "point defect", "of": {"defect": "O on Sb's site"}, "method": {"name": "r²SCAN+rVV10 supercell at one k-point, searched from several starting structures in PBEsol, corrected for its size, and set against HSE06's band edges, with the energies of the states that are stable or nearly so from a larger supercell of 96 atoms", "program": "VASP 6.6.1, with our DFT code for the band edges and the permittivity, and pydefect 0.10.1 for the correction", "known_error": "Twenty donors' levels were 0.15 eV from measured ones on average, but the seven deeper than 0.1 eV were 0.4 off and the worst 1.4; formation energies were 0.5 eV off for Schottky and Frenkel pairs, nearly all in halides, and a like calculation of neutral oxygen vacancies was 0.8 eV off; those tests had no larger supercell."}, "notes": ["Charges from +1 to −3 were calculated, in a supercell of 48 atoms whose images lie 10.5 Å apart. There, at one mean-value k-point, away from Γ, VASP relaxed 16 defect structures with PBEsol, and then, with r²SCAN+rVV10, the best at each charge that the defect held. A relaxation stops, often at its first step in the second functional, once it is predicted to gain under 4 meV more in the first or 8 meV in the second, and that gain is counted. One that runs out of steps may have up to 50 meV left. The size correction (after Kumagai and Oba) uses a static permittivity of 11.3.", "O₂ is taken as no richer than at 1000 K and 1 bar, and all else is at 0 K.", "The remaining notes are on the crystal's structure and ground state.", "Without spin–orbit coupling, a narrow gap in r²SCAN+rVV10 of a compound of Sb, Te, Hg or Tl can be too wide as well as too narrow.", "With spin–orbit coupling a gap in r²SCAN+rVV10 is usually too narrow, so it needn't be nearer the real one than the gap without."], "caution": "Some of these results are doubtful; see the notes after them.", "values": {"host_band_gap_eV": 1.42, "stable_charges": [1, -1], "further_charges_may_be_stable": true, "transition_levels": [{"charges": "+1/-1", "above_valence_band_eV": 0.64, "below_conduction_band_eV": 0.77}], "formation_energy_with_fermi_level_at_valence_band_top_eV": {"+1": 2.62, "0": 3.33, "-1": 3.9, "-2": 6.08}, "formation_energy_with_fermi_level_in_mid_gap_eV": 3.19, "growth_for_these_energies": {"favours_the_defect": "most", "chemical_potentials_from_elements_at_0_K_eV": {"O": -5.62, "Sb": -0.47}, "in_equilibrium_with": ["the phases into which the crystal would decompose, in its place", "elemental Al", "solid AlAs from the Materials Project", "solid Al₂O₃ from the Materials Project"]}, "capture_of_a_carrier": {"charge_before": 0, "captures": "hole", "zero_phonon_line_eV": 0.71, "relaxation_energy_eV": 0.51, "mean_phonon_energy_meV": 25, "huang_rhys_factor": 20.1, "classical_barrier_to_nonradiative_capture_eV": 0.02, "emission_peak_if_radiative_eV": null, "emission_width_at_300_K_eV": null}}, "structure": {"cell": {"a": 6.035}, "sites": [["Al", "4e", 0.2402, 0.2402, 0.2402], ["Sb", "3c", 0, 0.5, 0.5], ["As", "1a", 0, 0, 0]], "relaxed_in": "r²SCAN+rVV10", "starting_structure": "an ordered model of a disordered alloy, made by putting other elements into a structure from the Materials Project or the Crystallography Open Database and relaxing it with the learned potential PET-OMat"}, "ground_state": {"method": "r²SCAN+rVV10", "program": "our DFT code", "energy_above_hull_meV_per_atom": 25, "magnetic_order": "none"}, "notes_on_the_results": {"notes": ["Aligned by the mean electrostatic potential, HSE06's valence-band top lies 0.21 eV below r²SCAN+rVV10's, and its conduction-band bottom 0.08 eV above r²SCAN+rVV10's, whose gap is 1.13 eV with the supercell's settings. These values leave out spin–orbit coupling, which narrows the ground state's gap by 0.18 eV. Unless it is said below, a deep level stays put while those edges move, so its depth changes by that edge's shift.", "With r²SCAN+rVV10, VASP also relaxed the states that are stable or nearly so in a larger supercell, of 96 atoms whose images lie 14.8 Å apart, and corrected them likewise. That changed their energies by −0.01 eV at +1, −0.09 eV at 0 and −0.12 eV at −1. The results include those changes, while the structures, the relaxation that follows a capture and any other state's energy are the first cell's. Counting from the valence-band top, the first cell alone gave (+1/−1) at 0.70 eV. A still larger cell might move the formation energy by up to as much again, either way.", "The level (+1/−1) takes more than one electron at once, but there the charge 0 lies 0.07 eV higher, so near that a negative U isn't shown.", "At a charge of +1, it has 3 Al at 1.92 to 1.95 Å, where Sb had 4 Al at 2.65 Å, and lies 0.7 Å off the site. At a charge of −1, it has 3 Al at 1.84 to 2.03 Å, where Sb had 4 Al at 2.65 Å, and lies 0.9 Å off the site, and one Al atom has moved 1.2 Å towards the defect's site.", "These energies put the crystal 25 meV per atom above its competing phases of other formulas, which is within the functional's error, so it is taken as level with them, which narrows the chemical potentials' range or fixes them.", "At a charge of 0 the defect can capture a hole from the valence-band top, which frees 0.71 eV. The atoms then move, by 4.2 amu^½ Å in mass-weighted distance, and give 0.51 eV to phonons, so the emission peaks at 0.21 eV. Of that relaxation, 0.03 eV is the correction for the cell's size, mostly for the ions' polarisation beyond it. The motion and its forces are only those within the cell. By the forces that set off that motion, the phonons' mean energy is 25 meV, and so the Huang–Rhys factor is 20. That makes the band 0.27 eV wide at half its height in the cold, and 0.40 eV at 300 K. The two states' parabolas cross 0.02 eV up, which is the classical barrier to capture without light. Any error in HSE06's gap passes into these energies. This capture is at the level (+1/0), 0.71 eV above the valence-band top and 0.71 eV below the conduction-band bottom. That isn't among the levels above, since the state at a charge of 0 misses being stable by 0.07 eV where it comes nearest. In that state, with one unpaired electron and 37% of the atoms' spin on one Al, it has 3 Al at 1.90 to 1.94 Å, where Sb had 4 Al at 2.65 Å, and lies 0.7 Å off the site. Stiff modes rule the phonons' mean energy, so the Huang–Rhys factor is a lower bound. By these energies so much of what the capture frees goes to phonons that it would hardly give light, so its peak and width are only for information. In our tests in GaN, this method's emission peaks were 0.15 to 0.9 eV too low.", "With the Fermi level at the valence-band top, the formation energy is 8.10 eV at a charge of −3. By these runs that charge is never stable, and in a larger cell the defect may not keep it.", "At a charge of −2, where it isn't stable, the last carriers may be the band's own, which only so small a cell holds near the defect. Only the nearest neighbours are listed, so longer bonds may be left out."]}, "run_times": {"this_property": ["Our DFT code, r²SCAN single point, 2 runs (8 atoms): 6 s (54 k-points) and 7 s (256 k-points) on 4 vCPUs (AMD EPYC).", "Our DFT code, r²SCAN single point with band energies, 3 runs (8 atoms): from 5 s (54 k-points, bands at 4 k-points) to 6 s (5×5×5 k-mesh, bands at 4 k-points) on 4 vCPUs (AMD EPYC), summing to 17 s.", "Our DFT code, HSE06 single point with band energies (8 atoms, 5×5×5 k-mesh, bands at 1 k-point): 32 s on 16 vCPUs (AMD EPYC).", "Our DFT code, r²SCAN DFPT Γ-point phonons, permittivity and Born charges with their ground state (8 atoms, 5×5×5 k-mesh, 5×5×5 k-mesh for the density and further k-points of its own for the field's response): 25 s on 16 vCPUs (AMD EPYC).", "pydefect, finite-size charge corrections, 21 runs: 2 to 3 s each on 4 vCPUs, summing to 46 s.", "Its runs, timed or not, include those on the perfect crystal, and any on an element, but not those behind its hull of competing phases."]}}